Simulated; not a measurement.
{"formula": "Sc3CuN", "space_group": "Cmcm", "property": "relaxed structure and formation energy", "method": {"name": "r²SCAN", "program": "dft", "known_error": "On compounds other than oxides and halides in our tests, it missed measured formation enthalpies by 0.06 eV per atom and volumes by 1.6% on average. Its competing phases and elements may have used any of our builds. Put on one zero, their energies agreed within 0.13 meV per atom in nine of ten, but about one magnetic run in fifty ended in another state."}, "notes": ["A learned potential took the relaxation's first steps, and DFT finished it. No distortion of lower symmetry was looked for, except any that an order of spins or orbitals brings, so the crystal may be unstable against one.", "The hull is built from a list of measured and predicted phases of these elements, in the same method. Most of those were relaxed by a learned potential and then loosely by DFT, which in a few left the potential's cell as it was.", "In our tests the cohesive energies of 22 transition metals missed by 0.4 eV per atom on average, and a compound carries its elements' errors in proportion.", "The states at the Fermi level are averaged over about 0.1 eV.", "A label such as Sc1 counts that element's sites, in the structure's order.", "The formation energy is relative to hcp Sc (ferromagnetic in r²SCAN, unlike the real metal; the moments lower that metal by about 40 meV per Sc atom), fcc Cu and N₂ molecules."], "caution": "Some of these results are doubtful; see the notes after them.", "structure": {"cell": {"a": 3.245, "b": 11.557, "c": 8.709}, "sites": [["Sc", "4c", 0, 0.0569, 0.25], ["Sc", "8f", 0, 0.3748, 0.0574], ["Cu", "4c", 0, 0.7473, 0.25], ["N", "4a", 0, 0, 0]], "relaxed_in": "r²SCAN", "before_relaxation": {"source": "a calculated one from the Open Quantum Materials Database", "space_group": "Cmcm", "cell": {"a": 3.292, "b": 11.605, "c": 8.62}, "sites": [["Sc", "4c", 0, 0.0533, 0.25], ["Sc", "8f", 0, 0.3754, 0.0562], ["Cu", "4c", 0, 0.748, 0.25], ["N", "4a", 0, 0, 0]]}}, "values": {"formation_energy_eV_per_atom": -0.934, "energy_above_hull_meV_per_atom": 67, "cohesive_energy_eV_per_atom": 5.09, "band_gap_eV": 0.0, "states_at_fermi_level_per_eV_per_atom": 0.49, "unenhanced_sommerfeld_coefficient_mJ_per_K2_per_mol_of_atoms": 1.16, "density_g_per_cm3": 4.32, "volume_Å3_per_atom": 16.33, "magnetic_order": "ferromagnetic", "kind_of_order_is_decided_in_this_method": false, "net_moment_μB_per_formula_unit": 1.31, "dimensions_of_bonding": 3, "is_polar": false, "nearest_neighbours_Å": {"Sc–N": 2.23, "Sc–Cu": 2.73}, "neighbours": {"Sc1": "2 N at 2.27 Å (146° apart), 2 Cu at 2.73 Å and 10 Sc (4 at 3.14, 4 at 3.23 and 2 at 3.24 Å)", "Sc2": "2 N at 2.23 Å (93° apart), 3 Cu (2 at 2.76 and 1 at 3.03 Å) and 10 Sc at 3.06 to 3.46 Å", "Cu": "8 Sc (2 at 2.73, 4 at 2.76 and 2 at 3.03 Å) and 2 Cu at 3.24 Å", "N": "6 Sc (4 at 2.23 and 2 at 2.27 Å) [NSc₆ octahedron, angles 87 to 93°]"}, "lowest_mixture_of_other_formulas": [{"formula": "Sc2Cu", "space_group": "Pnma", "share_of_atoms": 0.48, "formation_energy_eV_per_atom": -0.205, "structure_is_by_analogy": true}, {"formula": "Sc6N5", "space_group": "C2/m", "share_of_atoms": 0.44, "formation_energy_eV_per_atom": -2.002, "structure_is_from": "Alexandria"}, {"formula": "ScCu", "space_group": "Pm-3m", "share_of_atoms": 0.08, "formation_energy_eV_per_atom": -0.27, "structure_is_from": "the Materials Project"}], "energy_above_that_mixture_meV_per_atom": 67}, "notes_on_the_results": {"notes": ["Another structure of this formula, one from OQMD in space group Imma, lies 66 meV per atom below the crystal. That structure has a formation energy of −1.000 eV per atom and 16.3 Å³ per atom, and is listed with 10 atoms in its primitive cell. On its own mesh of k-points, that structure's gap is zero in r²SCAN.", "The magnetic order is undecided, since the lowest states are too close to rank with confidence. DFT often gives a metal weak moments that the real one lacks, so this one's may not be real."]}, "run_times": {"relaxation_and_ground_state": ["The learned potential PET-MAD, first guess at the structure, which DFT may not use (10 atoms): 13 s on 4 vCPUs (AMD EPYC).", "r²SCAN single point, 5 runs (10 atoms): from 21 s (180 k-points, light settings) to 77 s (180 k-points, spin-polarised, light settings) on 4 vCPUs (Intel Xeon), summing to 4.2 min.", "r²SCAN single point, 11 runs (spin-polarised): from 26 s (20 atoms, 90 k-points, light settings) to 3.4 min (40 atoms, 48 k-points, light settings) on 16 vCPUs, summing to 13 min.", "r²SCAN relaxation, 2 runs (spin-polarised): 45 s (10 atoms, 288 k-points, 6 steps) and 2.2 min (20 atoms, 300 k-points, 5 steps) on 16 vCPUs (Intel Xeon).", "r²SCAN single point with band energies (10 atoms, 600 k-points, bands at 238 k-points, spin-polarised): 99 s on 16 vCPUs (Intel Xeon).", "Together these used 4.9 vCPU-hours."]}}